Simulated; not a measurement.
{"formula": "Mo6Ni3IrN2", "space_group": "P2_1", "property": "Mössbauer parameters", "of": {"nucleus": "193Ir"}, "method": {"name": "r²SCAN", "program": "dft", "known_error": "These runs use's own PAW data, which differ from the ground state's."}, "notes": ["Spin–orbit coupling is left out, which can move the gradients at and beside Ir. In our tests it moved some heavy elements' by next to nothing, and Bi's in Bi₂Se₃ by over half."], "structure": {"cell": {"a": 6.658, "b": 6.661, "c": 6.658, "beta": 89.9}, "sites": [["Mo", "2a", 0.0499, 0, 0.453], ["Mo", "2a", 0.1277, 0.6723, 0.2], ["Mo", "2a", 0.2024, 0.4267, 0.8732], ["Mo", "2a", 0.299, 0.3238, 0.376], ["Mo", "2a", 0.3778, 0.0759, 0.6976], ["Mo", "2a", 0.4469, 0.7492, 0.95], ["Ni", "2a", 0.0683, 0.8108, 0.8064], ["Ni", "2a", 0.3169, 0.6906, 0.5649], ["Ni", "2a", 0.44, 0.9374, 0.3204], ["Ir", "2a", 0.1843, 0.0587, 0.0674], ["N", "2a", 0.1255, 0.25, 0.6254], ["N", "2a", 0.375, 0.5, 0.1239]], "relaxed_in": "r²SCAN", "starting_structure": "a guess, made by putting other elements into another crystal's structure, and relaxing or resizing it with learned potentials"}, "values": {"sites": {"Ir": {"isomer_shift_mm_per_s": 1.24, "quadrupole_splitting_mm_per_s": 0.24, "Vzz_1e21_V_per_m2": 1.47, "asymmetry": 0.68, "Vzz_axis": "towards a neighbouring Ni"}}}, "ground_state": {"method": "r²SCAN", "program": "dft", "energy_above_hull_meV_per_atom": 1, "magnetic_order": "none"}, "notes_on_the_results": {"notes": ["The parameters are for atoms at rest. Velocities are for the γ ray of 73 keV. The splitting has the sign of eQVzz, for the ground level's tabulated quadrupole moment Q of +751 mb (Stone, IAEA, INDC(NDS)-0833, 2021).", "By Löwdin's projections in the DFT code, Ir's d orbitals hold 7.90 electrons, and dxy + dx²−y² − (dxz + dyz)/2 − dz² is −0.01, with z along the axis of Vzz. These counts move charge from anions to cations, so they compare only between sites with like neighbours, and to about 0.03 electron. A positive imbalance makes Vzz more positive, but uneven p orbitals, which aren't counted, often outweigh it.", "The isomer shift is against Ir metal, from the density at the nucleus by a straight line that is fitted to the measured shifts of 7 sites. So few sites make the known error itself unsure, and five of them are complex ions, which we calculated in salts of our own choice."]}, "run_times": {"this_property": ["r²SCAN single point with electric field gradients (24 atoms, 640 k-points): 3.3 min on 16 vCPUs (Intel Xeon).", "r²SCAN single point with electric field gradients on a coarser k-mesh as a check (24 atoms, 288 k-points): 5.6 min on 4 vCPUs (Intel Xeon).", "r²SCAN single point (24 atoms, 288 k-points): 63 s on 16 vCPUs (AMD EPYC).", "Together these used 92 vCPU-minutes."]}}